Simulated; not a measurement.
{"material": "amorphous Ta₆₉Zr₂₅Hf₆ oxide", "family": "optical oxide films and glasses", "design": {"base": "Ta", "second": "Hf", "second_percent": 6, "third": "Zr", "third_percent": 25, "fourth": null, "fourth_percent": 0}, "nominal_atomic_percent": {"Hf": 1.79, "O": 70.1, "Ta": 20.63, "Zr": 7.47}, "method": "One cell of this glass, which learned potentials quenched from the melt and DFT then relaxed. One cell's values scatter about the glass's. Springs kept the hot anions from pairing. So fast a quench leaves more disorder than a real glass has, and the composition may really crystallise or unmix. VASP then calculated the cells in r²SCAN+rVV10 at one k-point, without spin. A cell counts as relaxed if no force is over 0.15 eV/Å. A learned potential proposes how the ions follow a strain or a field, and directions in which it slides are pinned. That can leave one cell's modulus a fifth too high. The moduli are Voigt's averages, an upper bound. Neighbours are counted within 1.32 times the cation's usual distance to its three nearest anions, and their means are over the cations. The mean bond length averages each kind of bond's median. The formation energy is from the elements' crystals and molecules, whose runs had their own cutoff and k-meshes, with no correction. The electrons' responses are plain r²SCAN's. The spectrum is of independent electrons on a finer mesh, with the empty bands raised by HSE06's shift. Tauc's line is fitted where α is 30,000 to 200,000 per cm, and no gap is given where it ends well below the cells' lowest transitions. The index is at 633 nm, from ε∞ in a finite field, with that spectrum's dispersion.", "check_against_measurements": {"summary": "Against measurements on dense films and bulk glasses of oxides and oxynitrides, this method's mean error, and its root-mean-square error in a change, were: density 1% low and 5% (45 cases); Young's modulus 18% low and 21% (29 cases); index 1% high and 3% (34 cases); dielectric constant κ 3% low and 37% (76 cases); Tauc gap 13% low and 23% (31 cases, and 1 with no value). Over amorphous materials of all sorts, they were 1% high and 2% for 50 bond lengths, and 1% high and 13% for 53 coordination numbers. No formation energy or thermal conductivity was compared.", "properties": {"density": {"bar": "met", "least_change_taken_as_resolved": "12%"}, "Young's modulus": {"bar": "missed, with an error in a change of 21% (23% among films), against a bar of 11% and 64% for predicting no change", "least_change_taken_as_resolved": "26%"}, "refractive index": {"bar": "missed, with an error in a change of 4.1% among films, against a bar of 3.5% and 19% for predicting no change", "least_change_taken_as_resolved": "7%"}, "dielectric constant κ": {"bar": "missed, with an error in a change of 37% (45% among films), against a bar of 15% and 90% for predicting no change", "least_change_taken_as_resolved": "57%"}, "Tauc gap": {"bar": "missed, with an error in a change of 23%, against a bar of 9% and 39% for predicting no change", "least_change_taken_as_resolved": "26%"}, "mean bond length": {"bar": "missed, with an error in a change of 2.7% among films, against a bar of 2% and 22% for predicting no change", "least_change_taken_as_resolved": "4%"}, "mean coordination number": {"bar": "missed, with an error in a change of 13% (15% among films), against a bar of 10% and 69% for predicting no change", "least_change_taken_as_resolved": "17%"}}}, "atoms_in_the_cell": {"Hf": 2, "O": 68, "Ta": 20, "Zr": 7}, "density_g_per_cm3": 7.169, "youngs_modulus_gpa": 84.023, "mean_coordination": 5.862, "mean_bond_length_angstrom": 2.018, "formation_energy_ev_per_atom": -3.201, "static_dielectric_constant": 19.425, "refractive_index": 2.107, "tauc_gap_ev": 4.73, "bulk_modulus_gpa": 62.036, "shear_modulus_gpa": 32.969, "electronic_dielectric_constant": 4.269, "hse06_gap_between_levels_at_gamma_ev": 4.759, "failures": [], "structure_from_the_learned_potential": {"cubic_cell_side_angstrom": 11.001, "positions_angstrom": {"Hf": [[7.386, 7.745, 8.632], [0.776, 9.287, 1.211]], "O": [[0.29, 2.166, 5.504], [2.15, 3.829, 5.056], [5.188, 0.497, 0.627], [6.957, 0.681, 2.27], [0.798, 2.765, 2.808], [2.171, 4.45, 0.213], [6.597, 8.991, 7.317], [9.335, 0.673, 6.661], [10.373, 5.546, 8.684], [8.831, 6.959, 4.468], [8.789, 3.623, 8.604], [10.32, 10.659, 0.929], [3.654, 9.009, 4.716], [6.442, 1.266, 8.326], [1.508, 6.99, 5.671], [3.777, 5.743, 6.405], [10.274, 9.355, 5.341], [7.219, 8.783, 2.883], [9.434, 2.129, 1.039], [6.024, 7.715, 4.98], [0.405, 6.54, 10.709], [7.532, 10.358, 10.335], [4.919, 9.801, 9.495], [9.02, 1.444, 9.424], [6.004, 6.484, 2.12], [5.574, 2.411, 3.641], [2.017, 5.395, 8.445], [1.419, 10.956, 5.301], [2.302, 1.728, 7.478], [6.32, 5.099, 4.485], [9.19, 7.191, 7.336], [8.629, 7.054, 10.252], [3.342, 1.064, 4.405], [1.2, 1.567, 0.261], [3.069, 7.625, 9.211], [4.308, 2.778, 5.953], [5.267, 4.832, 0.326], [3.47, 6.894, 0.801], [0.088, 8.952, 10.276], [4.083, 2.656, 1.417], [0.573, 3.068, 9.131], [5.34, 8.922, 1.021], [10.065, 0.613, 3.511], [10.179, 4.391, 0.104], [0.667, 7.77, 7.794], [3.308, 1.065, 9.926], [9.319, 3.388, 3.862], [10.301, 5.237, 5.928], [1.526, 8.768, 3.052], [1.515, 0.139, 2.24], [3.898, 8.263, 7.039], [3.625, 5.013, 3.075], [6.901, 2.16, 10.857], [3.952, 10.558, 2.526], [9.107, 9.068, 8.764], [8.104, 3.769, 6.278], [5.759, 10.436, 4.369], [8.356, 6.153, 1.796], [2.656, 9.616, 0.285], [7.216, 5.906, 7.849], [5.986, 7.267, 10.121], [7.187, 3.593, 2.136], [7.03, 1.705, 5.595], [0.082, 5.454, 2.803], [7.617, 4.624, 10.614], [10.444, 7.889, 1.699], [0.384, 0.126, 8.921], [4.743, 10.97, 6.588]], "Ta": [[0.886, 4.805, 9.808], [6.027, 0.258, 9.875], [10.93, 1.422, 1.917], [1.569, 1.454, 9.25], [2.548, 6.93, 7.307], [8.885, 5.149, 7.381], [8.695, 3.078, 10.55], [7.15, 7.026, 3.661], [10.485, 0.197, 5.266], [5.199, 9.127, 6.044], [6.006, 2.27, 1.621], [10.188, 6.104, 1.326], [2.214, 2.03, 5.657], [5.241, 1.172, 5.236], [6.817, 6.096, 0.433], [3.654, 5.106, 1.212], [10.366, 7.565, 9.186], [3.996, 8.425, 10.597], [2.542, 10.097, 3.831], [5.916, 10.087, 2.363]], "Zr": [[7.408, 3.397, 4.248], [9.642, 10.572, 9.991], [10.539, 7.391, 5.764], [0.075, 4.074, 4.314], [4.265, 4.6, 4.939], [8.089, 1.986, 7.458], [3.116, 0.869, 0.954]]}}, "structure_relaxed_by_dft": {"cubic_cell_side_angstrom": 10.972, "positions_angstrom": {"Hf": [[7.344, 7.747, 8.58], [0.775, 9.262, 1.207]], "O": [[0.313, 2.16, 5.485], [2.177, 3.81, 5.056], [5.191, 0.493, 0.67], [6.96, 0.699, 2.283], [0.843, 2.76, 2.804], [2.166, 4.445, 0.208], [6.594, 9.007, 7.268], [9.332, 0.655, 6.681], [10.314, 5.538, 8.683], [8.813, 6.923, 4.455], [8.739, 3.62, 8.583], [10.291, 10.644, 0.937], [3.637, 8.937, 4.697], [6.388, 1.296, 8.279], [1.501, 6.93, 5.638], [3.798, 5.719, 6.401], [10.288, 9.332, 5.313], [7.201, 8.743, 2.872], [9.413, 2.123, 1.033], [5.997, 7.675, 4.97], [0.383, 6.529, 10.68], [7.457, 10.379, 10.28], [4.872, 9.77, 9.442], [8.989, 1.455, 9.394], [5.967, 6.456, 2.095], [5.558, 2.452, 3.638], [1.985, 5.342, 8.395], [1.449, 10.93, 5.321], [2.312, 1.723, 7.487], [6.34, 5.083, 4.444], [9.153, 7.186, 7.326], [8.548, 7.06, 10.233], [3.354, 1.046, 4.368], [1.218, 1.549, 0.283], [3.033, 7.576, 9.181], [4.307, 2.741, 5.952], [5.262, 4.824, 0.29], [3.448, 6.872, 0.799], [0.07, 8.933, 10.255], [4.078, 2.675, 1.419], [0.553, 3.031, 9.139], [5.332, 8.891, 0.997], [10.023, 0.623, 3.514], [10.144, 4.392, 0.12], [0.656, 7.751, 7.763], [3.362, 1.084, 9.928], [9.349, 3.39, 3.859], [10.266, 5.215, 5.928], [1.533, 8.71, 3.027], [1.503, 0.125, 2.258], [3.868, 8.252, 7.026], [3.616, 5.01, 3.08], [6.857, 2.173, 10.808], [3.947, 10.491, 2.52], [9.062, 9.055, 8.744], [8.068, 3.752, 6.261], [5.75, 10.39, 4.353], [8.318, 6.142, 1.808], [2.651, 9.601, 0.283], [7.168, 5.902, 7.808], [5.914, 7.266, 10.043], [7.232, 3.578, 2.111], [7.055, 1.67, 5.546], [0.111, 5.471, 2.809], [7.606, 4.643, 10.573], [10.384, 7.89, 1.688], [0.384, 0.124, 8.928], [4.702, 10.945, 6.565]], "Ta": [[0.872, 4.783, 9.79], [5.93, 0.298, 9.825], [10.895, 1.422, 1.938], [1.589, 1.439, 9.257], [2.538, 6.887, 7.282], [8.845, 5.142, 7.362], [8.653, 3.078, 10.528], [7.121, 6.969, 3.644], [10.473, 0.212, 5.272], [5.173, 9.102, 6.016], [6.003, 2.279, 1.625], [10.151, 6.097, 1.336], [2.245, 1.993, 5.659], [5.252, 1.16, 5.211], [6.797, 6.123, 0.394], [3.665, 5.078, 1.214], [10.326, 7.553, 9.151], [3.98, 8.385, 10.553], [2.531, 10.049, 3.825], [5.92, 10.055, 2.342]], "Zr": [[7.444, 3.381, 4.228], [9.594, 10.554, 9.978], [10.508, 7.372, 5.736], [0.143, 4.085, 4.309], [4.269, 4.571, 4.926], [8.063, 1.976, 7.441], [3.119, 0.861, 0.984]]}}, "run_times": ["melt and quench on the learned potential PET-MAD-S 1.6 (with VASP's single points, to correct its pressure), 6 runs (97 atoms): 4,691 to 10,591 s each on 4 vCPUs (AMD EPYC, Intel Xeon).", "r²SCAN+rVV10 relaxation in VASP, 6 runs (97 atoms): 458 to 2,404 s each on 16 vCPUs (AMD EPYC, Intel Xeon).", "r²SCAN response to a field in VASP, 4 runs (97 atoms): 1,718 to 2,591 s each on 16 vCPUs (AMD EPYC, Intel Xeon).", "r²SCAN+rVV10 force constants in VASP, 4 runs (97 atoms): 584 to 822 s each on 16 vCPUs (AMD EPYC, Intel Xeon).", "r²SCAN+rVV10 elastic constants in VASP, 6 runs (97 atoms): 789 to 1,713 s each on 16 vCPUs (AMD EPYC, Intel Xeon).", "HSE06 levels in VASP, 4 runs (97 atoms): 255 to 357 s each on 16 vCPUs (AMD EPYC, Intel Xeon).", "r²SCAN optical spectrum in VASP, 4 runs (97 atoms): 573 to 1,403 s each on 16 vCPUs (AMD EPYC, Intel Xeon)."]}